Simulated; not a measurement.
{"formula": "Sr2NiNbO6", "space_group": "I4/m", "property": "magnetic ordering temperature, exchange couplings and magnons", "method": {"name": "r²SCAN linear response, with a classical Monte Carlo", "program": "The DFT code and UppASD 6.0.2"}, "notes": ["These values belong to the calculated collinear order, which may well not be the real one, and another order would have others.", "The spins are turned slightly, with all the electrons free to relax, and the energy is mapped on E = −Σ J e·e over pairs of unit vectors, so a positive J favours parallel spins.", "The response leaves out the U with which the crystal was relaxed.", "The model leaves out anisotropy, which can hold a collinear order against a small gain.", "The Curie–Weiss temperature is much rougher than an ordering temperature, and can have the wrong sign where couplings compete.", "A coupling's neighbours are the number of such pairs that an atom of its first site has, on average.", "The remaining notes are on the crystal's structure and ground state.", "r²SCAN+U can choose the wrong magnetic order, or give one to a crystal that really has none."], "caution": "Some of these results are doubtful; see the notes after them.", "structure": {"cell": {"a": 5.453, "c": 8.112}, "sites": [["Sr", "4d", 0, 0.5, 0.25], ["Ni", "2a", 0, 0, 0], ["Nb", "2b", 0, 0, 0.5], ["O", "4e", 0, 0, 0.2571], ["O", "8h", 0.2145, 0.2768, 0]], "relaxed_in": "r²SCAN+U (U = 2.4 eV on Ni)", "starting_structure": "a calculated one, made by putting other elements into a structure from the Materials Project or the Crystallography Open Database and relaxing it with the learned potential PET-OMat"}, "values": {"curie_temperature_K": null, "mean_field_temperature_K": null, "curie_weiss_temperature_K": 181, "model_keeps_the_order": false, "magnon_bandwidth_meV": null, "mean_spins_with_what_they_induce_μB": {"Ni": 1.0}, "chief_couplings": [{"pair": "Ni–Ni", "distance_Å": 5.45, "neighbours": 4, "J_meV": 1.7}, {"pair": "Ni–Ni", "distance_Å": 5.6, "neighbours": 8, "J_meV": -0.09}, {"pair": "Ni–Ni", "distance_Å": 7.71, "neighbours": 4, "J_meV": 8.5}, {"pair": "Ni–Ni", "distance_Å": 8.11, "neighbours": 2, "J_meV": 3.5}, {"pair": "Ni–Ni", "distance_Å": 11.19, "neighbours": 8, "J_meV": -0.13}, {"pair": "Ni–Ni", "distance_Å": 12.19, "neighbours": 4, "J_meV": 0.25}, {"pair": "Ni–Ni", "distance_Å": 12.19, "neighbours": 4, "J_meV": 0.14}, {"pair": "Ni–Ni", "distance_Å": 16.22, "neighbours": 2, "J_meV": -1.2}]}, "ground_state": {"method": "r²SCAN+U", "program": "dft", "energy_above_hull_meV_per_atom": 8, "magnetic_order": "ferromagnetic", "kind_of_order_is_decided_in_this_method": false}, "notes_on_the_results": {"notes": ["An oxide or a halide without a gap is often a false metal, whose couplings can be far from the real crystal's.", "In this calculation it is a metal.", "All of one atom's couplings add up to: Ni +46.9 meV. The model fades them out between 12 and 24 Å, and each sum is of the faded ones, though the chief couplings are given whole.", "Cooled in UppASD, the model ends in a spiral with a period of about 8.6 Å, 0.63 meV per spin below this order. That gain is 2.6% of the cooled state's energy. In that state the Ni–Ni pairs at 5.60 Å that are parallel in this order have a mean cosine of −0.98, and the Ni–Ni pairs at 8.11 Å that are parallel in this order have a mean cosine of +0.93.", "In a classical Monte Carlo (UppASD) the cooled state orders at 139 K, against 186 K in mean field. Since that state isn't the collinear order that was calculated, neither of its temperatures is given as a value. Moments this small change their size as they turn, which the model leaves out, so the temperatures may be wrong by a factor of two or more.", "The response is on a k-mesh of 729 points, with a smearing of 0.1 eV.", "A metal's distant couplings converge slowly. In our test on 142 metals of up to 16 atoms, by the force theorem, a k-mesh 1.5 times as fine, with the couplings faded out by 36 Å, changed the mean-field temperature by a median 1%. It changed those stiffnesses and magnon speeds that we would give as values by a median 3%, and one in ten by over 14%, and it reversed the order's stability against small turns in 9 of the metals.", "The remaining notes are on the crystal's structure and ground state.", "The magnetic order is undecided, since the lowest states are too close to rank with confidence.", "The Ni ions lie on a symmetry axis and, by a rough count from the net moment, may have their d level partly filled, and no run started from a Jahn–Teller distortion that alternates from ion to ion. So r²SCAN+U could have missed a gap that needs such a distortion, or an order of the orbitals or charges.", "The crystal comes out as a metal with its U, which suits insulators: a U favours moments, and an order of charges or orbitals that would open a gap can be missed."]}, "run_times": {"this_property": ["r²SCAN single point (10 atoms, 5×5×5 k-mesh, spin-polarised, light settings): 9 s on 4 vCPUs (AMD EPYC).", "r²SCAN single point with exchange couplings (10 atoms, 9×9×9 k-mesh, spin-polarised): 7.5 min on 4 vCPUs (Intel Xeon).", "UppASD, classical Heisenberg Monte Carlo temperature scan with the model's ground state (1 spin and 244 couplings per cell, supercells of some thousands of spins): 13 min on 2 vCPUs (AMD EPYC).", "Together these used 56 vCPU-minutes."]}}